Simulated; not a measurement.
{"formula": "CmHPo", "space_group": "P-6m2", "property": "relaxed structure and formation energy", "method": {"name": "r²SCAN", "program": "dft", "known_error": "On compounds of Pa to Cm in our tests, with or without rVV10, it missed over 50 measured formation enthalpies by 0.07 to 0.08 eV per atom and 147 volumes by 2.2% on average."}, "notes": ["DFT took every step of the relaxation. No distortion of lower symmetry was looked for, except any that an order of spins or orbitals brings, so the crystal may be unstable against one.", "The values with spin–orbit coupling rest on a further run, with no atom moved and the spins started along c. All the others leave it out. With Pa to Cm we haven't tested the coupling's effect on the formation energy against measurement, and it can differ much between functionals and between programs.", "The hull is built from a list of measured and predicted phases of these elements, in the same method. Most of those were relaxed by a learned potential and then loosely by DFT, which in a few left the potential's cell as it was.", "In our tests the cohesive energies of Th to Cm missed by up to 1 eV per atom.", "Without spin–orbit coupling, which lowers free atoms of Tl, Pb, Bi and Po, the cohesive energy is too high.", "The density takes Po's mass number as 209.", "The density takes Cm's mass number as 247.", "The formation energy leaves out zero-point energy, which matters with so much hydrogen.", "Nearly all the compounds of Cm and Po from which the hull is built are copies of like elements' compounds, so a missing competing phase is likelier than usual.", "Its gap is called direct or indirect in the zone of the magnetic cell, which is 4 times as large as the crystal's primitive cell and folds its bands.", "Without spin–orbit coupling, the gap in r²SCAN of a compound of Pb, Bi or Po can be far wider than the real one, as it is in PbTe and Bi₂Te₃.", "With spin–orbit coupling a gap in r²SCAN is usually too narrow, so it needn't be nearer the real one than the gap without.", "r²SCAN can choose the wrong magnetic order, or give one to a crystal that really has none."], "structure": {"cell": {"a": 4.138, "c": 4.444}, "sites": [["Cm", "1a", 0, 0, 0], ["H", "1c", "1/3", "2/3", 0], ["Po", "1f", "2/3", "1/3", 0.5]], "relaxed_in": "r²SCAN", "before_relaxation": {"source": "a guess, made by putting other elements into another crystal's structure, with its cell estimated from like compounds, by learned potentials and a fit to DFT's volumes", "space_group": "P-6m2", "cell": {"a": 4.126, "c": 4.389}, "sites": [["Cm", "1a", 0, 0, 0], ["H", "1c", "1/3", "2/3", 0], ["Po", "1f", "2/3", "1/3", 0.5]]}}, "values": {"formation_energy_eV_per_atom": -1.044, "energy_above_hull_meV_per_atom": 0, "cohesive_energy_eV_per_atom": 3.81, "band_gap_eV": 1.7, "gap_is_direct": false, "least_direct_gap_eV": 1.9, "density_g_per_cm3": 11.52, "volume_Å3_per_atom": 21.96, "magnetic_order": "antiferromagnetic", "kind_of_order_is_decided_in_this_method": true, "net_moment_μB_per_formula_unit": 0.0, "formation_energy_with_spin_orbit_eV_per_atom": -0.962, "band_gap_with_spin_orbit_eV": 1.06, "dimensions_of_bonding": 3, "is_polar": false, "nearest_neighbours_Å": {"Cm–H": 2.39, "H–Po": 3.26}, "neighbours": {"Cm": "3 H at 2.39 Å and 6 Po at 3.26 Å [CmH₃ trigonal plane]", "H": "3 Cm at 2.39 Å and 6 Po at 3.26 Å [HCm₃ trigonal plane]", "Po": "6 H at 3.26 Å and 6 Cm at 3.26 Å [PoH₆ trigonal prism]"}, "lowest_mixture_of_other_formulas": [{"formula": "Cm2Po3", "space_group": "Fddd", "share_of_atoms": 0.556, "formation_energy_eV_per_atom": -1.252, "structure_is_by_analogy": true}, {"formula": "CmH3", "space_group": "P-3c1", "share_of_atoms": 0.444, "formation_energy_eV_per_atom": -0.609, "structure_is_by_analogy": true}], "energy_above_that_mixture_meV_per_atom": -77}, "notes_on_the_results": {"notes": ["Through its 3 H, Cm shares edges with 6 Po, and corners with 6 Cm (Cm–H–Cm 120°) and 6 Po. Through its 6 H, Po shares faces with 2 Po, edges with 6 Cm and 6 Po, and corners with 6 Cm and 12 Po (Po–H–Po 137°).", "The formation energy is relative to antiferromagnetic distorted double hcp Cm, H₂ molecules and simple cubic Po.", "Another structure of this formula, one built by analogy with a form of NdHSe, in space group P6_3/mmc, lies 28 meV per atom above the crystal.", "The relaxed crystal is itself among the listed phases, one built by analogy with a form of SmHTe.", "Polonium and curium have no stable isotopes, so this crystal is radioactive."]}, "run_times": {"relaxation_and_ground_state": ["r²SCAN single point, 12 runs (spin-polarised): from 14 s (6 atoms, 108 k-points, light settings) to 98 s (12 atoms, 72 k-points, light settings) on 4 vCPUs (Intel Xeon), summing to 8.8 min.", "r²SCAN single point (12 atoms, 360 k-points, spin-polarised): 73 s on 16 vCPUs (Intel Xeon).", "r²SCAN relaxation (3 atoms, 7×7×7 k-mesh, spin-polarised, 10 steps): 2.0 min on 4 vCPUs (Intel Xeon).", "r²SCAN single point with band energies, 2 runs (12 atoms, 360 k-points, spin-polarised): 1.8 min (bands at 65 k-points) and 2.5 min (bands at 16 k-points) on 16 vCPUs (Intel Xeon).", "r²SCAN single point with band energies (12 atoms, 32 k-points, bands at 11 k-points, spin-polarised): 96 s on 4 vCPUs (Intel Xeon).", "r²SCAN+SOC single point with band energies, 2 runs (12 atoms, 32 k-points): 2.1 min (bands at 11 k-points) and 4.0 min (with a search for the band edges over many further k-points) on 16 vCPUs.", "Together these used 3.9 vCPU-hours."]}}